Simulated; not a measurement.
{"formula": "Mg3Ir3Ga2", "space_group": "Immm", "property": "electric field gradients and quadrupole couplings", "method": {"name": "r²SCAN", "program": "dft", "known_error": "These runs use's own PAW data, which differ from the ground state's."}, "notes": ["The gradients are for atoms at rest. Vzz is the tensor's principal value of largest size. A coupling is the size of eQVzz/h, for the isotope's tabulated quadrupole moment Q (Stone, IAEA, INDC(NDS)-0833, 2021). A site's number counts its element's sites in the structure's order.", "Spin–orbit coupling is left out, which can move the gradients at and beside Ir. In our tests it moved some heavy elements' by next to nothing, and Bi's in Bi₂Se₃ by over half."], "caution": "Some of these results are doubtful; see the notes after them.", "values": {"sites": {"Mg1": {"Vzz_1e21_V_per_m2": 0.85, "asymmetry": 0.12, "isotope": "25Mg", "quadrupole_coupling_size_MHz": 4.11, "highest_NQR_line_MHz": 1.23}, "Mg2": {"Vzz_1e21_V_per_m2": 1.29, "asymmetry": 0.6, "isotope": "25Mg", "quadrupole_coupling_size_MHz": 6.22, "highest_NQR_line_MHz": 1.76}, "Ir1": {"Vzz_1e21_V_per_m2": 18.4, "asymmetry": 0.35, "Vzz_axis": "along a", "isotope": "191Ir", "quadrupole_coupling_size_MHz": 363, "highest_NQR_line_MHz": 185}, "Ir2": {"Vzz_1e21_V_per_m2": 17.3, "asymmetry": 0.8, "Vzz_axis": "along a", "isotope": "191Ir", "quadrupole_coupling_size_MHz": 340, "highest_NQR_line_MHz": 188}, "Ga": {"Vzz_1e21_V_per_m2": -5.79, "asymmetry": 0.19, "isotope": "69Ga", "quadrupole_coupling_size_MHz": 23.9, "highest_NQR_line_MHz": 12.0}}}, "structure": {"cell": {"a": 3.606, "b": 4.081, "c": 16.328}, "sites": [["Mg", "2a", 0, 0, 0], ["Mg", "4j", 0.5, 0, 0.3812], ["Ir", "2c", 0.5, 0.5, 0], ["Ir", "4j", 0.5, 0, 0.1411], ["Ga", "4i", 0, 0, 0.2515]], "relaxed_in": "r²SCAN", "starting_structure": "a calculated one from the Alexandria database"}, "ground_state": {"method": "r²SCAN", "program": "dft", "energy_above_hull_meV_per_atom": null, "magnetic_order": "none", "kind_of_order_is_decided_in_this_method": false}, "notes_on_the_results": {"notes": ["By Löwdin's projections in the DFT code, Ir1's d orbitals hold 8.67 electrons, and dxy + dx²−y² − (dxz + dyz)/2 − dz² is −0.06, with z along the axis of Vzz; Ir2's d orbitals hold 8.38 electrons, and dxy + dx²−y² − (dxz + dyz)/2 − dz² is −0.06, with z along the axis of Vzz. These counts move charge from anions to cations, so they compare only between sites with like neighbours, and to about 0.03 electron. A positive imbalance makes Vzz more positive, but uneven p orbitals, which aren't counted, often outweigh it.", "The gradient at Ir1 and Ir2 is less sure than the known error says.", "At Mg1, Mg2 and Ga, a coarser mesh of k-points may change the gradient by up to a quarter, or by 0.04 × 10²¹ V/m² where it is small.", "Where the asymmetry is near 1, Vzz's sign and axis say little.", "The remaining notes are on the crystal's structure and ground state.", "We don't give the energy above the hull, which is in doubt."]}, "run_times": {"this_property": ["r²SCAN single point with electric field gradients (8 atoms, 3,456 k-points): 78 s on 4 vCPUs (Intel Xeon).", "r²SCAN single point with electric field gradients on a coarser k-mesh as a check (8 atoms, 1,600 k-points): 34 s on 4 vCPUs (Intel Xeon).", "r²SCAN single point (8 atoms, 720 k-points): 43 s on 4 vCPUs (Intel Xeon).", "Together these used 10 vCPU-minutes."]}}